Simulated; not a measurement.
{"formula": "ReAl6", "space_group": "Cmcm", "property": "Seebeck coefficient against doping and temperature", "of": {"carriers": "holes"}, "method": {"name": "Boltzmann equation at a constant relaxation time, on HSE06's bands with spin–orbit coupling, as our own script fitted them to its levels and r²SCAN's", "program": "The DFT code and BoltzTraP2 26.3.1", "known_error": "In our tests on five undoped semimetals at 300 K, it had the wrong sign in two, and missed the measured coefficients by 8 to 79 μV/K, while it gave another, Fe₂VAl, a false gap of about 1 eV. In later tests with the DFT code on ScAs and WSi₂, whose bands overlap by over 1 eV, it had the right signs, and missed their small coefficients by up to 7 μV/K. Our only test on a doped crystal whose bands overlap by over 0.1 eV in r²SCAN was Cu₃SbSe₄, which is really a semiconductor, and there it missed measured coefficients by up to 370 μV/K."}, "notes": ["Each mass is that of one parabolic band with as many holes and the same conductivity or Seebeck coefficient. Those are of the holes alone, and count the undoped crystal's own among them.", "The values without an axis are for grains of all orientations side by side.", "While one sign of carrier conducts, the coefficient depends on how the relaxation time changes with energy, and not on its length. The second set of values has scattering in proportion to the density of states, which in doped crystals missed measurements by more, nearly always falling short, and sometimes had the wrong sign. Among undoped semimetals it had the measured sign in CoSi, NbP, NbAs, TaAs and ScAs, but on r²SCAN's bands not in Fe₂VAl.", "Doping only moves the Fermi level in the static crystal's bands, which is crude at 10²¹ per cm³. Phonon drag and polarons are left out, and whether the crystal can be so doped or so heated isn't calculated."], "caution": "Some of these results are doubtful; see the notes after them.", "values": {"seebeck_coefficient_microvolt_per_K": null}, "structure": {"cell": {"a": 7.592, "b": 6.573, "c": 8.99}, "sites": [["Re", "4c", 0, 0.0425, 0.25], ["Al", "8e", 0.1754, 0, 0], ["Al", "8f", 0, 0.3675, 0.1004], ["Al", "8g", 0.1808, 0.7078, 0.25]], "relaxed_in": "r²SCAN", "starting_structure": "a calculated one from the Materials Project"}, "ground_state": {"method": "r²SCAN", "program": "dft", "energy_above_hull_meV_per_atom": 15, "magnetic_order": "none"}, "notes_on_the_results": {"notes": ["The interpolation misses further points by about 15 meV, which is more than our check allows. So the figures are only a guide, and aren't counted as this crystal's values.", "The bands are r²SCAN's, corrected by a fit to HSE06's own levels at 67 k-points. Near the edges the fit misses a point that is left out of it by about 12 meV, on average.", "The bands have an overlap of 1.83 eV, against an overlap of 1.57 eV in r²SCAN with spin–orbit coupling. A narrow gap or an overlap can change much with the method, and these results with it.", "Within 0.3 eV of their top, the valence bands have maxima at a point near k = (0.01, 0.62, 0.5) (2 valleys) and at the zone-boundary point k = (0.5, 0.5, 0.5) (2 valleys, 0.18 eV lower). Here k is in the reciprocal axes of the conventional cell. Valleys with a barrier of under 15 meV between them count as one.", "BoltzTraP2 interpolated the bands from 779 k-points that symmetry leaves distinct, and misses further points in and around the overlap by about 15 meV.", "If the real crystal has a gap, even HSE06 may leave it too narrow or closed, since the structure was relaxed without one, which can move the bonds that set it.", "The undoped crystal's own electrons and holes change the coefficient by 10 μV/K or more up to 10²¹ per cm³ at 300 K, up to 10²¹ at 600 K and up to 10²¹ at 900 K, and the second set's often at heavier doping and lower temperature too. Those values hang on the overlap, and on giving electrons and holes the same relaxation time.", "The undoped values hang on the overlap, and the coefficient above all on the assumption that electrons and holes have the same relaxation time.", "The highest power factor is sought among the dopings of 10¹⁷ to 10²¹ per cm³ that give the coefficient the carriers' own sign, and leave the Fermi level within 0.5 eV of the overlap. At 300, 600 and 900 K it is still rising at one of those limits. At 300, 600 and 900 K its coefficient is under 100 μV/K in size, so the carriers' own conduction of heat would leave a poor thermoelectric."]}, "run_times": {"this_property": ["r²SCAN+SOC single point with band energies, 11 runs (14 atoms, 256 k-points): from 15 s (bands at 12 k-points) to 53 s (bands at 127 k-points) on 16 vCPUs (Intel Xeon), summing to 5.9 min.", "Gaussian-process model of a hybrid's correction to the bands, 4 runs: 1 to 2 s each on 4 vCPUs (AMD EPYC), summing to 5 s.", "HSE06+SOC single point with band energies, 3 runs (14 atoms, 32 k-points, light settings): from 54 s (bands at 17 k-points) to 3.4 min (bands at 21 k-points) on 16 vCPUs, summing to 5.5 min.", "BoltzTraP2, band interpolation and Boltzmann transport (14 atoms, 16 bands, 779 irreducible k-points): 24 s on 4 vCPUs (AMD EPYC).", "BoltzTraP2, band interpolation and search for valleys (14 atoms, 16 bands, 779 irreducible k-points): 20 s on 4 vCPUs (AMD EPYC).", "Together these used 3.1 vCPU-hours."]}}